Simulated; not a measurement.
{"material": "amorphous BLaO₃ on GaN", "family": "amorphous insulators on GaN and silicon carbide", "design": {"channel": "GaN", "host": "La", "guest": "B", "share": 0.5, "nitrogen": 0}, "what": "one periodic stack of amorphous BLaO₃ and GaN(0001), with two interfaces", "formula": "Ga120La23B23H18N120O78", "method": "Quenched from the melt with the learned potential PET-MAD, and partly relaxed in r²SCAN with the channel's inner planes held. The barriers use this stack's line-up, HSE06 edges for the channel, and dielectric-dependent PBE0 edges for the vibrating glass. The channel is two mirrored halves, whose backs are capped with hydrogen and face each other across a gap.", "check_against_measurements": {"summary": "Barriers for holes were compared with 18 photoemission values from three groups, mostly of simple oxides on GaN. A change of insulator within one group's values was 0.63 eV off, against 1.03 eV for predicting no change, but among the metal oxides alone it was hardly better than predicting no change. Barriers for electrons failed the same check (1.6 eV off, no better than no change), and oxynitrides, the interface's own dipole and the other properties are unchecked.", "properties": {"barrier for holes": {"bar": "missed, with an error in a change of 0.63 eV, where 0.5 was allowed and predicting no change gives 1.03", "least_change_taken_as_resolved": "0.65 eV"}}, "failed": {"barrier for electrons": "an error in a change of 1.63 eV, against a bar of 0.50 and 1.60 for predicting no change"}}, "known_limit": "Against 12 measured cases on GaN and SiC, ten of this method's conduction edges were within about 0.8 eV, as often high as low. MgO's was about 3 eV too low, and that of an oxide of Al and Ti 1.5 eV too high. So a change in the barrier for electrons between insulators was no better than predicting none.", "caveats": ["By our own rule, a cell is partly crystallised if its cations' strongest Bragg peak is over half a perfect crystal's. Glassy ones have 0.15 to 0.4 of it, and some lie between.", "The hybrid's gaps of these glasses can miss those of real films by about 2 eV either way. Silica's is 9.9 eV against a measured 8.9 (Afanas'ev and Stesmans, 2000), and MgO's barriers on GaN are 2.3 eV for holes and 0.1 for electrons, against a measured 1.2 and 2.8 (Supardan and colleagues, 2019)."], "against_photoemission": "This very pair wasn't compared. In the check's La₂O₃ on GaN, the barrier for holes is 0.97 eV below one group's measured value. This design may miss by another amount.", "quench_ps": 13.8, "partly_crystallised": false, "strongest_bragg_peak_of_the_cations": 0.18, "barriers_ev": {"electrons": 2.384, "holes": 1.232}, "r2scan_gap_at_one_k_point_ev": 2.365, "largest_force_left_ev_angstrom": 0.186, "structure_from_learned_potential": {"lattice_angstrom": [[9.567, 5.524, 0.0], [-9.567, 5.524, 0.0], [0.0, 0.0, 47.003]], "sites_fractional": [["Ga", 0.998, 0.4977, 0.5992], ["Ga", 0.1662, 0.8309, 0.5891], ["Ga", 0.0063, 0.0056, 0.6002], ["Ga", 0.1796, 0.3427, 0.6002], ["Ga", 0.3422, 0.671, 0.5991], ["Ga", 0.3369, 0.1687, 0.5928], ["Ga", 0.5168, 0.4993, 0.5959], ["Ga", 0.6714, 0.8318, 0.5982], ["Ga", 0.499, 0.0019, 0.5943], ["Ga", 0.6689, 0.328, 0.5936], ["Ga", 0.8367, 0.6727, 0.5995], ["Ga", 0.8319, 0.162, 0.596], ["N", 0.1693, 0.6637, 0.5844], ["N", 0.3316, 0.998, 0.5809], ["N", 0.1696, 0.1719, 0.5841], ["N", 0.346, 0.5063, 0.5844], ["N", 0.5046, 0.8368, 0.5839], ["N", 0.5046, 0.3302, 0.581], ["N", 0.6755, 0.6712, 0.5825], ["N", 0.8387, 0.9987, 0.5841], ["N", 0.667, 0.1621, 0.5808], ["N", 0.835, 0.5031, 0.5842], ["N", 0.0025, 0.8376, 0.5837], ["N", 0.0043, 0.3335, 0.5856], ["Ga", 0.1672, 0.6638, 0.5414], ["Ga", 0.3344, 0.0008, 0.5396], ["Ga", 0.1654, 0.1675, 0.5422], ["Ga", 0.3349, 0.5004, 0.5426], ["Ga", 0.5009, 0.833, 0.5421], ["Ga", 0.501, 0.334, 0.5402], ["Ga", 0.668, 0.6676, 0.5416], ["Ga", 0.8338, 0.9992, 0.5424], ["Ga", 0.6671, 0.1661, 0.5402], ["Ga", 0.8342, 0.5017, 0.5423], ["Ga", 0.9976, 0.834, 0.5414], ["Ga", 0.0012, 0.3333, 0.5428], ["N", 0.0, 0.5, 0.5281], ["N", 0.1667, 0.8333, 0.5281], ["N", 0.0, 0.0, 0.5281], ["N", 0.1667, 0.3333, 0.5281], ["N", 0.3333, 0.6667, 0.5281], ["N", 0.3333, 0.1667, 0.5281], ["N", 0.5, 0.5, 0.5281], ["N", 0.6667, 0.8333, 0.5281], ["N", 0.5, 0.0, 0.5281], ["N", 0.6667, 0.3333, 0.5281], ["N", 0.8333, 0.6667, 0.5281], ["N", 0.8333, 0.1667, 0.5281], ["Ga", 0.0, 0.5, 0.4864], ["Ga", 0.1667, 0.8333, 0.4864], ["Ga", 0.0, 0.0, 0.4864], ["Ga", 0.1667, 0.3333, 0.4864], ["Ga", 0.3333, 0.6667, 0.4864], ["Ga", 0.3333, 0.1667, 0.4864], ["Ga", 0.5, 0.5, 0.4864], ["Ga", 0.6667, 0.8333, 0.4864], ["Ga", 0.5, 0.0, 0.4864], ["Ga", 0.6667, 0.3333, 0.4864], ["Ga", 0.8333, 0.6667, 0.4864], ["Ga", 0.8333, 0.1667, 0.4864], ["N", 0.1667, 0.6667, 0.4728], ["N", 0.3333, 1.0, 0.4728], ["N", 0.1667, 0.1667, 0.4728], ["N", 0.3333, 0.5, 0.4728], ["N", 0.5, 0.8333, 0.4728], ["N", 0.5, 0.3333, 0.4728], ["N", 0.6667, 0.6667, 0.4728], ["N", 0.8333, 1.0, 0.4728], ["N", 0.6667, 0.1667, 0.4728], ["N", 0.8333, 0.5, 0.4728], ["N", 0.0, 0.8333, 0.4728], ["N", 1.0, 0.3333, 0.4728], ["Ga", 0.1667, 0.6667, 0.4312], ["Ga", 0.3333, 1.0, 0.4312], ["Ga", 0.1667, 0.1667, 0.4312], ["Ga", 0.3333, 0.5, 0.4312], ["Ga", 0.5, 0.8333, 0.4312], ["Ga", 0.5, 0.3333, 0.4312], ["Ga", 0.6667, 0.6667, 0.4312], ["Ga", 0.8333, 1.0, 0.4312], ["Ga", 0.6667, 0.1667, 0.4312], ["Ga", 0.8333, 0.5, 0.4312], ["Ga", 0.0, 0.8333, 0.4312], ["Ga", 1.0, 0.3333, 0.4312], ["N", 0.0, 0.5, 0.4175], ["N", 0.1667, 0.8333, 0.4175], ["N", 0.0, 0.0, 0.4175], ["N", 0.1667, 0.3333, 0.4175], ["N", 0.3333, 0.6667, 0.4175], ["N", 0.3333, 0.1667, 0.4175], ["N", 0.5, 0.5, 0.4175], ["N", 0.6667, 0.8333, 0.4175], ["N", 0.5, 0.0, 0.4175], ["N", 0.6667, 0.3333, 0.4175], ["N", 0.8333, 0.6667, 0.4175], ["N", 0.8333, 0.1667, 0.4175], ["Ga", 0.0, 0.5, 0.3759], ["Ga", 0.1667, 0.8333, 0.3759], ["Ga", 0.0, 0.0, 0.3759], ["Ga", 0.1667, 0.3333, 0.3759], ["Ga", 0.3333, 0.6667, 0.3759], ["Ga", 0.3333, 0.1667, 0.3759], ["Ga", 0.5, 0.5, 0.3759], ["Ga", 0.6667, 0.8333, 0.3759], ["Ga", 0.5, 0.0, 0.3759], ["Ga", 0.6667, 0.3333, 0.3759], ["Ga", 0.8333, 0.6667, 0.3759], ["Ga", 0.8333, 0.1667, 0.3759], ["N", 0.1667, 0.6667, 0.3623], ["N", 0.3333, 1.0, 0.3623], ["N", 0.1667, 0.1667, 0.3623], ["N", 0.3333, 0.5, 0.3623], ["N", 0.5, 0.8333, 0.3623], ["N", 0.5, 0.3333, 0.3623], ["N", 0.6667, 0.6667, 0.3623], ["N", 0.8333, 1.0, 0.3623], ["N", 0.6667, 0.1667, 0.3623], ["N", 0.8333, 0.5, 0.3623], ["N", 0.0, 0.8333, 0.3623], ["N", 1.0, 0.3333, 0.3623], ["H", 0.3333, 1.0, 0.3406], ["H", 0.1667, 0.1667, 0.3406], ["H", 0.3333, 0.5, 0.3406], ["H", 0.5, 0.8333, 0.3406], ["H", 0.6667, 0.6667, 0.3406], ["H", 0.6667, 0.1667, 0.3406], ["H", 0.8333, 0.5, 0.3406], ["H", 0.0, 0.8333, 0.3406], ["H", 1.0, 0.3333, 0.3406], ["Ga", 0.9899, 0.4914, 0.9974], ["Ga", 0.1613, 0.8336, 0.9973], ["Ga", 0.9984, 0.0002, 0.0027], ["Ga", 0.1655, 0.3331, 0.0019], ["Ga", 0.3314, 0.6676, 0.0007], ["Ga", 0.3305, 0.1667, 0.0027], ["Ga", 0.5005, 0.5051, 0.0004], ["Ga", 0.6667, 0.835, 0.0039], ["Ga", 0.4989, 0.9953, 0.997], ["Ga", 0.6581, 0.3273, 0.9959], ["Ga", 0.826, 0.6627, 0.0014], ["Ga", 0.829, 0.1626, 0.0024], ["N", 0.158, 0.6629, 0.0119], ["N", 0.3316, 0.9976, 0.0122], ["N", 0.1647, 0.1665, 0.0159], ["N", 0.3314, 0.4996, 0.0135], ["N", 0.498, 0.8336, 0.0144], ["N", 0.4982, 0.3353, 0.0128], ["N", 0.665, 0.668, 0.0156], ["N", 0.8346, 0.0007, 0.0159], ["N", 0.6615, 0.1649, 0.0126], ["N", 0.8257, 0.4935, 0.0121], ["N", 0.995, 0.8306, 0.0132], ["N", 0.9973, 0.3316, 0.0133], ["Ga", 0.1647, 0.666, 0.0541], ["Ga", 0.3333, 0.9986, 0.0545], ["Ga", 0.1666, 0.1668, 0.0566], ["Ga", 0.3337, 0.5004, 0.0553], ["Ga", 0.4993, 0.834, 0.0556], ["Ga", 0.5011, 0.3342, 0.0549], ["Ga", 0.6667, 0.6666, 0.0563], ["Ga", 0.834, 0.0004, 0.0567], ["Ga", 0.6648, 0.1665, 0.0545], ["Ga", 0.8322, 0.4981, 0.0543], ["Ga", 0.9999, 0.8327, 0.0551], ["Ga", 0.9998, 0.3339, 0.0553], ["N", 0.0, 0.5, 0.0689], ["N", 0.1667, 0.8333, 0.0689], ["N", 0.0, 0.0, 0.0689], ["N", 0.1667, 0.3333, 0.0689], ["N", 0.3333, 0.6667, 0.0689], ["N", 0.3333, 0.1667, 0.0689], ["N", 0.5, 0.5, 0.0689], ["N", 0.6667, 0.8333, 0.0689], ["N", 0.5, 0.0, 0.0689], ["N", 0.6667, 0.3333, 0.0689], ["N", 0.8333, 0.6667, 0.0689], ["N", 0.8333, 0.1667, 0.0689], ["Ga", 0.0, 0.5, 0.1105], ["Ga", 0.1667, 0.8333, 0.1105], ["Ga", 0.0, 0.0, 0.1105], ["Ga", 0.1667, 0.3333, 0.1105], ["Ga", 0.3333, 0.6667, 0.1105], ["Ga", 0.3333, 0.1667, 0.1105], ["Ga", 0.5, 0.5, 0.1105], ["Ga", 0.6667, 0.8333, 0.1105], ["Ga", 0.5, 0.0, 0.1105], ["Ga", 0.6667, 0.3333, 0.1105], ["Ga", 0.8333, 0.6667, 0.1105], ["Ga", 0.8333, 0.1667, 0.1105], ["N", 0.1667, 0.6667, 0.1241], ["N", 0.3333, 1.0, 0.1241], ["N", 0.1667, 0.1667, 0.1241], ["N", 0.3333, 0.5, 0.1241], ["N", 0.5, 0.8333, 0.1241], ["N", 0.5, 0.3333, 0.1241], ["N", 0.6667, 0.6667, 0.1241], ["N", 0.8333, 1.0, 0.1241], ["N", 0.6667, 0.1667, 0.1241], ["N", 0.8333, 0.5, 0.1241], ["N", 0.0, 0.8333, 0.1241], ["N", 1.0, 0.3333, 0.1241], ["Ga", 0.1667, 0.6667, 0.1658], ["Ga", 0.3333, 1.0, 0.1658], ["Ga", 0.1667, 0.1667, 0.1658], ["Ga", 0.3333, 0.5, 0.1658], ["Ga", 0.5, 0.8333, 0.1658], ["Ga", 0.5, 0.3333, 0.1658], ["Ga", 0.6667, 0.6667, 0.1658], ["Ga", 0.8333, 1.0, 0.1658], ["Ga", 0.6667, 0.1667, 0.1658], ["Ga", 0.8333, 0.5, 0.1658], ["Ga", 0.0, 0.8333, 0.1658], ["Ga", 1.0, 0.3333, 0.1658], ["N", 0.0, 0.5, 0.1794], ["N", 0.1667, 0.8333, 0.1794], ["N", 0.0, 0.0, 0.1794], ["N", 0.1667, 0.3333, 0.1794], ["N", 0.3333, 0.6667, 0.1794], ["N", 0.3333, 0.1667, 0.1794], ["N", 0.5, 0.5, 0.1794], ["N", 0.6667, 0.8333, 0.1794], ["N", 0.5, 0.0, 0.1794], ["N", 0.6667, 0.3333, 0.1794], ["N", 0.8333, 0.6667, 0.1794], ["N", 0.8333, 0.1667, 0.1794], ["Ga", 0.0, 0.5, 0.221], ["Ga", 0.1667, 0.8333, 0.221], ["Ga", 0.0, 0.0, 0.221], ["Ga", 0.1667, 0.3333, 0.221], ["Ga", 0.3333, 0.6667, 0.221], ["Ga", 0.3333, 0.1667, 0.221], ["Ga", 0.5, 0.5, 0.221], ["Ga", 0.6667, 0.8333, 0.221], ["Ga", 0.5, 0.0, 0.221], ["Ga", 0.6667, 0.3333, 0.221], ["Ga", 0.8333, 0.6667, 0.221], ["Ga", 0.8333, 0.1667, 0.221], ["N", 0.1667, 0.6667, 0.2346], ["N", 0.3333, 1.0, 0.2346], ["N", 0.1667, 0.1667, 0.2346], ["N", 0.3333, 0.5, 0.2346], ["N", 0.5, 0.8333, 0.2346], ["N", 0.5, 0.3333, 0.2346], ["N", 0.6667, 0.6667, 0.2346], ["N", 0.8333, 1.0, 0.2346], ["N", 0.6667, 0.1667, 0.2346], ["N", 0.8333, 0.5, 0.2346], ["N", 0.0, 0.8333, 0.2346], ["N", 1.0, 0.3333, 0.2346], ["H", 0.3333, 1.0, 0.2563], ["H", 0.1667, 0.1667, 0.2563], ["H", 0.3333, 0.5, 0.2563], ["H", 0.5, 0.8333, 0.2563], ["H", 0.6667, 0.6667, 0.2563], ["H", 0.6667, 0.1667, 0.2563], ["H", 0.8333, 0.5, 0.2563], ["H", 0.0, 0.8333, 0.2563], ["H", 1.0, 0.3333, 0.2563], ["La", 0.5877, 0.1319, 0.7236], ["O", 0.5229, 0.4219, 0.7354], ["O", 0.9044, 0.5229, 0.797], ["O", 0.6702, 0.3355, 0.8729], ["La", 0.1592, 0.6181, 0.6713], ["O", 0.0295, 0.1318, 0.8959], ["O", 0.8856, 0.847, 0.8775], ["O", 0.6242, 0.3071, 0.9571], ["O", 0.4009, 0.2713, 0.8989], ["O", 0.1751, 0.2363, 0.8209], ["La", 0.4197, 0.1067, 0.9312], ["B", 0.3953, 0.0754, 0.6454], ["O", 0.2526, 0.4214, 0.8685], ["O", 0.4153, 0.3699, 0.8341], ["La", 0.777, 0.4458, 0.9202], ["O", 0.8207, 0.1262, 0.9635], ["B", 0.3935, 0.8386, 0.7639], ["O", 0.3541, 0.8499, 0.6886], ["B", 0.2759, 0.9079, 0.6814], ["O", 0.669, 0.6091, 0.9201], ["O", 0.8683, 0.6992, 0.6383], ["O", 0.7674, 0.9859, 0.9225], ["O", 0.3435, 0.5625, 0.9094], ["B", 0.6455, 0.8321, 0.7198], ["O", 0.3955, 0.7323, 0.8456], ["B", 0.1625, 0.1656, 0.9616], ["O", 0.6862, 0.287, 0.6319], ["O", 0.1065, 0.48, 0.8948], ["O", 0.7406, 0.6229, 0.8553], ["O", 0.1617, 0.2902, 0.9622], ["B", 0.3055, 0.3646, 0.8194], ["O", 0.4357, 0.3763, 0.687], ["B", 0.764, 0.9965, 0.9513], ["O", 0.8445, 0.3096, 0.7297], ["La", 0.5022, 0.4986, 0.8816], ["La", 0.4557, 0.5589, 0.766], ["O", 0.5362, 0.5565, 0.9624], ["O", 0.7719, 0.1237, 0.6338], ["O", 0.6447, 0.3764, 0.702], ["B", 0.428, 0.2911, 0.7495], ["O", 0.9541, 0.914, 0.7643], ["O", 0.0265, 0.0191, 0.6389], ["O", 0.8935, 0.7435, 0.7266], ["B", 0.6604, 0.6039, 0.9492], ["O", 0.0631, 0.39, 0.7028], ["O", 0.2289, 0.3716, 0.6382], ["La", 0.8003, 0.0087, 0.8714], ["O", 0.606, 0.0888, 0.8662], ["O", 0.9823, 0.7643, 0.8429], ["O", 0.4565, 0.0063, 0.6335], ["B", 0.5279, 0.3849, 0.7063], ["O", 0.6407, 0.2775, 0.7668], ["B", 0.0363, 0.1637, 0.8106], ["O", 0.3385, 0.677, 0.9624], ["O", 0.2259, 0.3833, 0.7365], ["La", 0.153, 0.6534, 0.9349], ["O", 0.3421, 0.8584, 0.9053], ["La", 0.4441, 0.9678, 0.8282], ["La", 0.9152, 0.8568, 0.6772], ["B", 0.9428, 0.3959, 0.7115], ["O", 0.2136, 0.9749, 0.8358], ["O", 0.9641, 0.6547, 0.9122], ["O", 0.3846, 0.9296, 0.7498], ["O", 0.4971, 0.9828, 0.958], ["La", 0.9819, 0.2616, 0.9256], ["O", 0.6282, 0.8788, 0.8309], ["B", 0.0165, 0.6533, 0.7916], ["O", 0.9847, 0.5037, 0.6378], ["O", 0.3698, 0.3017, 0.7736], ["O", 0.3029, 0.4773, 0.808], ["O", 0.6404, 0.7852, 0.747], ["B", 0.6871, 0.2224, 0.8773], ["O", 0.9993, 0.7228, 0.768], ["B", 0.8652, 0.7419, 0.8592], ["La", 0.213, 0.1571, 0.8684], ["La", 0.1794, 0.5617, 0.8344], ["O", 0.2866, 0.1642, 0.9629], ["O", 0.3815, 0.1762, 0.7331], ["O", 0.3525, 0.0539, 0.6738], ["La", 0.96, 0.8461, 0.9256], ["O", 0.142, 0.7045, 0.805], ["O", 0.5773, 0.4896, 0.6321], ["B", 0.2015, 0.4416, 0.7139], ["O", 0.6506, 0.9583, 0.7155], ["B", 0.5357, 0.7861, 0.8509], ["O", 0.6975, 0.8689, 0.965], ["O", 0.6379, 0.068, 0.7828], ["B", 0.7157, 0.1958, 0.6466], ["O", 0.6455, 0.7606, 0.6953], ["O", 0.97, 0.4566, 0.9578], ["O", 0.7932, 0.241, 0.8966], ["B", 0.234, 0.4875, 0.8914], ["O", 0.9356, 0.0752, 0.8291], ["La", 0.212, 0.1944, 0.6666], ["O", 0.5828, 0.7719, 0.8767], ["O", 0.4047, 0.7542, 0.7805], ["B", 0.2464, 0.8711, 0.8894], ["B", 0.1245, 0.8468, 0.846], ["O", 0.3512, 0.6875, 0.6383], ["O", 0.1377, 0.8325, 0.9587], ["B", 0.9483, 0.7991, 0.7524], ["La", 0.7685, 0.95, 0.785], ["O", 0.1363, 0.8345, 0.6773], ["La", 0.6712, 0.4447, 0.8193], ["O", 0.3035, 0.5504, 0.6988], ["O", 0.57, 0.194, 0.8132], ["O", 0.0592, 0.0623, 0.702], ["La", 0.4693, 0.5748, 0.66], ["O", 0.658, 0.5708, 0.7835], ["O", 0.3604, 0.1608, 0.6315], ["O", 0.1927, 0.7922, 0.8642], ["O", 0.035, 0.0414, 0.9624], ["O", 0.9386, 0.5113, 0.7007], ["La", 0.5782, 0.9165, 0.6651], ["La", 0.7923, 0.5041, 0.7462], ["La", 0.7771, 0.4845, 0.6595], ["O", 0.7913, 0.6494, 0.962], ["O", 0.6576, 0.8051, 0.6367], ["O", 0.6786, 0.169, 0.6743], ["La", 0.5058, 0.7867, 0.9285], ["B", 0.6205, 0.1814, 0.7872], ["O", 0.0013, 0.1699, 0.7833], ["La", 0.1407, 0.1392, 0.7475], ["O", 0.2017, 0.9612, 0.8981]]}, "structure_after_r2scan": {"lattice_angstrom": [[9.567, 5.524, 0.0], [-9.567, 5.524, 0.0], [0.0, 0.0, 47.003]], "sites_fractional": [["Ga", 0.9973, 0.4991, 0.5994], ["Ga", 0.1662, 0.8321, 0.5896], ["Ga", 0.0065, 0.0066, 0.6004], ["Ga", 0.1786, 0.3435, 0.6001], ["Ga", 0.3402, 0.6706, 0.5987], ["Ga", 0.3372, 0.1697, 0.593], ["Ga", 0.5144, 0.4997, 0.5965], ["Ga", 0.6695, 0.8323, 0.5982], ["Ga", 0.4991, 0.0026, 0.5944], ["Ga", 0.6695, 0.3295, 0.5932], ["Ga", 0.8365, 0.6743, 0.6], ["Ga", 0.8325, 0.1637, 0.596], ["N", 0.1683, 0.6645, 0.5841], ["N", 0.3319, 0.9991, 0.581], ["N", 0.1699, 0.1724, 0.584], ["N", 0.3451, 0.5065, 0.5841], ["N", 0.5033, 0.8373, 0.5836], ["N", 0.5049, 0.3318, 0.5811], ["N", 0.6744, 0.6714, 0.5828], ["N", 0.8383, 0.9996, 0.5843], ["N", 0.6673, 0.1628, 0.5807], ["N", 0.8349, 0.5049, 0.584], ["N", 0.0023, 0.8384, 0.5839], ["N", 0.004, 0.3348, 0.5854], ["Ga", 0.167, 0.664, 0.5416], ["Ga", 0.3343, 0.0009, 0.5398], ["Ga", 0.1654, 0.1676, 0.5424], ["Ga", 0.335, 0.5005, 0.5426], ["Ga", 0.5008, 0.8331, 0.5422], ["Ga", 0.501, 0.3343, 0.5405], ["Ga", 0.668, 0.6676, 0.542], ["Ga", 0.8338, 0.9993, 0.5426], ["Ga", 0.6671, 0.1661, 0.5403], ["Ga", 0.8344, 0.5022, 0.5424], ["Ga", 0.9974, 0.834, 0.5418], ["Ga", 0.0012, 0.3337, 0.543], ["N", 0.0, 0.5, 0.5281], ["N", 0.1667, 0.8333, 0.5281], ["N", 0.0, 0.0, 0.5281], ["N", 0.1667, 0.3333, 0.5281], ["N", 0.3333, 0.6667, 0.5281], ["N", 0.3333, 0.1667, 0.5281], ["N", 0.5, 0.5, 0.5281], ["N", 0.6667, 0.8333, 0.5281], ["N", 0.5, 0.0, 0.5281], ["N", 0.6667, 0.3333, 0.5281], ["N", 0.8333, 0.6667, 0.5281], ["N", 0.8333, 0.1667, 0.5281], ["Ga", 0.0, 0.5, 0.4864], ["Ga", 0.1667, 0.8333, 0.4864], ["Ga", 0.0, 0.0, 0.4864], ["Ga", 0.1667, 0.3333, 0.4864], ["Ga", 0.3333, 0.6667, 0.4864], ["Ga", 0.3333, 0.1667, 0.4864], ["Ga", 0.5, 0.5, 0.4864], ["Ga", 0.6667, 0.8333, 0.4864], ["Ga", 0.5, 0.0, 0.4864], ["Ga", 0.6667, 0.3333, 0.4864], ["Ga", 0.8333, 0.6667, 0.4864], ["Ga", 0.8333, 0.1667, 0.4864], ["N", 0.1667, 0.6667, 0.4728], ["N", 0.3333, 1.0, 0.4728], ["N", 0.1667, 0.1667, 0.4728], ["N", 0.3333, 0.5, 0.4728], ["N", 0.5, 0.8333, 0.4728], ["N", 0.5, 0.3333, 0.4728], ["N", 0.6667, 0.6667, 0.4728], ["N", 0.8333, 1.0, 0.4728], ["N", 0.6667, 0.1667, 0.4728], ["N", 0.8333, 0.5, 0.4728], ["N", 0.0, 0.8333, 0.4728], ["N", 1.0, 0.3333, 0.4728], ["Ga", 0.1667, 0.6667, 0.4312], ["Ga", 0.3333, 1.0, 0.4312], ["Ga", 0.1667, 0.1667, 0.4312], ["Ga", 0.3333, 0.5, 0.4312], ["Ga", 0.5, 0.8333, 0.4312], ["Ga", 0.5, 0.3333, 0.4312], ["Ga", 0.6667, 0.6667, 0.4312], ["Ga", 0.8333, 1.0, 0.4312], ["Ga", 0.6667, 0.1667, 0.4312], ["Ga", 0.8333, 0.5, 0.4312], ["Ga", 0.0, 0.8333, 0.4312], ["Ga", 1.0, 0.3333, 0.4312], ["N", 0.0, 0.5, 0.4175], ["N", 0.1667, 0.8333, 0.4175], ["N", 0.0, 0.0, 0.4175], ["N", 0.1667, 0.3333, 0.4175], ["N", 0.3333, 0.6667, 0.4175], ["N", 0.3333, 0.1667, 0.4175], ["N", 0.5, 0.5, 0.4175], ["N", 0.6667, 0.8333, 0.4175], ["N", 0.5, 0.0, 0.4175], ["N", 0.6667, 0.3333, 0.4175], ["N", 0.8333, 0.6667, 0.4175], ["N", 0.8333, 0.1667, 0.4175], ["Ga", 0.0, 0.5, 0.3759], ["Ga", 0.1667, 0.8333, 0.3759], ["Ga", 0.0, 0.0, 0.3759], ["Ga", 0.1667, 0.3333, 0.3759], ["Ga", 0.3333, 0.6667, 0.3759], ["Ga", 0.3333, 0.1667, 0.3759], ["Ga", 0.5, 0.5, 0.3759], ["Ga", 0.6667, 0.8333, 0.3759], ["Ga", 0.5, 0.0, 0.3759], ["Ga", 0.6667, 0.3333, 0.3759], ["Ga", 0.8333, 0.6667, 0.3759], ["Ga", 0.8333, 0.1667, 0.3759], ["N", 0.1667, 0.6667, 0.3623], ["N", 0.3333, 1.0, 0.3623], ["N", 0.1667, 0.1667, 0.3623], ["N", 0.3333, 0.5, 0.3623], ["N", 0.5, 0.8333, 0.3623], ["N", 0.5, 0.3333, 0.3623], ["N", 0.6667, 0.6667, 0.3623], ["N", 0.8333, 1.0, 0.3623], ["N", 0.6667, 0.1667, 0.3623], ["N", 0.8333, 0.5, 0.3623], ["N", 0.0, 0.8333, 0.3623], ["N", 1.0, 0.3333, 0.3623], ["H", 0.3333, 1.0, 0.3406], ["H", 0.1667, 0.1667, 0.3406], ["H", 0.3333, 0.5, 0.3406], ["H", 0.5, 0.8333, 0.3406], ["H", 0.6667, 0.6667, 0.3406], ["H", 0.6667, 0.1667, 0.3406], ["H", 0.8333, 0.5, 0.3406], ["H", 0.0, 0.8333, 0.3406], ["H", 1.0, 0.3333, 0.3406], ["Ga", 0.9893, 0.4905, 0.9979], ["Ga", 0.1599, 0.833, 0.9976], ["Ga", 0.998, 0.0003, 0.0025], ["Ga", 0.1653, 0.3328, 0.0017], ["Ga", 0.3329, 0.6687, 0.0007], ["Ga", 0.3305, 0.166, 0.0025], ["Ga", 0.5, 0.5042, 0.0003], ["Ga", 0.6655, 0.8343, 0.0036], ["Ga", 0.4976, 0.9963, 0.9962], ["Ga", 0.6581, 0.328, 0.9966], ["Ga", 0.8259, 0.6632, 0.0013], ["Ga", 0.8281, 0.1621, 0.0023], ["N", 0.1583, 0.6624, 0.012], ["N", 0.3308, 0.9972, 0.0124], ["N", 0.1645, 0.1663, 0.0158], ["N", 0.3313, 0.4995, 0.0135], ["N", 0.4986, 0.8355, 0.0144], ["N", 0.4975, 0.3348, 0.0131], ["N", 0.6643, 0.6678, 0.0155], ["N", 0.834, 0.0001, 0.0158], ["N", 0.6613, 0.1649, 0.0126], ["N", 0.8262, 0.4945, 0.0124], ["N", 0.9942, 0.8311, 0.0136], ["N", 0.997, 0.3305, 0.0134], ["Ga", 0.1648, 0.666, 0.054], ["Ga", 0.3334, 0.9986, 0.0543], ["Ga", 0.1666, 0.1668, 0.0564], ["Ga", 0.3337, 0.5003, 0.0552], ["Ga", 0.4994, 0.8346, 0.0554], ["Ga", 0.5007, 0.3341, 0.0548], ["Ga", 0.6666, 0.6667, 0.0561], ["Ga", 0.8339, 0.0002, 0.0565], ["Ga", 0.6645, 0.1663, 0.0543], ["Ga", 0.8322, 0.4983, 0.0544], ["Ga", 0.9996, 0.8328, 0.0551], ["Ga", 0.9998, 0.3337, 0.0552], ["N", 0.0, 0.5, 0.0689], ["N", 0.1667, 0.8333, 0.0689], ["N", 0.0, 0.0, 0.0689], ["N", 0.1667, 0.3333, 0.0689], ["N", 0.3333, 0.6667, 0.0689], ["N", 0.3333, 0.1667, 0.0689], ["N", 0.5, 0.5, 0.0689], ["N", 0.6667, 0.8333, 0.0689], ["N", 0.5, 0.0, 0.0689], ["N", 0.6667, 0.3333, 0.0689], ["N", 0.8333, 0.6667, 0.0689], ["N", 0.8333, 0.1667, 0.0689], ["Ga", 0.0, 0.5, 0.1105], ["Ga", 0.1667, 0.8333, 0.1105], ["Ga", 0.0, 0.0, 0.1105], ["Ga", 0.1667, 0.3333, 0.1105], ["Ga", 0.3333, 0.6667, 0.1105], ["Ga", 0.3333, 0.1667, 0.1105], ["Ga", 0.5, 0.5, 0.1105], ["Ga", 0.6667, 0.8333, 0.1105], ["Ga", 0.5, 0.0, 0.1105], ["Ga", 0.6667, 0.3333, 0.1105], ["Ga", 0.8333, 0.6667, 0.1105], ["Ga", 0.8333, 0.1667, 0.1105], ["N", 0.1667, 0.6667, 0.1241], ["N", 0.3333, 1.0, 0.1241], ["N", 0.1667, 0.1667, 0.1241], ["N", 0.3333, 0.5, 0.1241], ["N", 0.5, 0.8333, 0.1241], ["N", 0.5, 0.3333, 0.1241], ["N", 0.6667, 0.6667, 0.1241], ["N", 0.8333, 1.0, 0.1241], ["N", 0.6667, 0.1667, 0.1241], ["N", 0.8333, 0.5, 0.1241], ["N", 0.0, 0.8333, 0.1241], ["N", 1.0, 0.3333, 0.1241], ["Ga", 0.1667, 0.6667, 0.1658], ["Ga", 0.3333, 1.0, 0.1658], ["Ga", 0.1667, 0.1667, 0.1658], ["Ga", 0.3333, 0.5, 0.1658], ["Ga", 0.5, 0.8333, 0.1658], ["Ga", 0.5, 0.3333, 0.1658], ["Ga", 0.6667, 0.6667, 0.1658], ["Ga", 0.8333, 1.0, 0.1658], ["Ga", 0.6667, 0.1667, 0.1658], ["Ga", 0.8333, 0.5, 0.1658], ["Ga", 0.0, 0.8333, 0.1658], ["Ga", 1.0, 0.3333, 0.1658], ["N", 0.0, 0.5, 0.1794], ["N", 0.1667, 0.8333, 0.1794], ["N", 0.0, 0.0, 0.1794], ["N", 0.1667, 0.3333, 0.1794], ["N", 0.3333, 0.6667, 0.1794], ["N", 0.3333, 0.1667, 0.1794], ["N", 0.5, 0.5, 0.1794], ["N", 0.6667, 0.8333, 0.1794], ["N", 0.5, 0.0, 0.1794], ["N", 0.6667, 0.3333, 0.1794], ["N", 0.8333, 0.6667, 0.1794], ["N", 0.8333, 0.1667, 0.1794], ["Ga", 0.0, 0.5, 0.221], ["Ga", 0.1667, 0.8333, 0.221], ["Ga", 0.0, 0.0, 0.221], ["Ga", 0.1667, 0.3333, 0.221], ["Ga", 0.3333, 0.6667, 0.221], ["Ga", 0.3333, 0.1667, 0.221], ["Ga", 0.5, 0.5, 0.221], ["Ga", 0.6667, 0.8333, 0.221], ["Ga", 0.5, 0.0, 0.221], ["Ga", 0.6667, 0.3333, 0.221], ["Ga", 0.8333, 0.6667, 0.221], ["Ga", 0.8333, 0.1667, 0.221], ["N", 0.1667, 0.6667, 0.2346], ["N", 0.3333, 1.0, 0.2346], ["N", 0.1667, 0.1667, 0.2346], ["N", 0.3333, 0.5, 0.2346], ["N", 0.5, 0.8333, 0.2346], ["N", 0.5, 0.3333, 0.2346], ["N", 0.6667, 0.6667, 0.2346], ["N", 0.8333, 1.0, 0.2346], ["N", 0.6667, 0.1667, 0.2346], ["N", 0.8333, 0.5, 0.2346], ["N", 0.0, 0.8333, 0.2346], ["N", 1.0, 0.3333, 0.2346], ["H", 0.3333, 1.0, 0.2563], ["H", 0.1667, 0.1667, 0.2563], ["H", 0.3333, 0.5, 0.2563], ["H", 0.5, 0.8333, 0.2563], ["H", 0.6667, 0.6667, 0.2563], ["H", 0.6667, 0.1667, 0.2563], ["H", 0.8333, 0.5, 0.2563], ["H", 0.0, 0.8333, 0.2563], ["H", 1.0, 0.3333, 0.2563], ["La", 0.5996, 0.1501, 0.7253], ["O", 0.5186, 0.4355, 0.7364], ["O", 0.884, 0.5313, 0.7964], ["O", 0.6118, 0.2573, 0.8927], ["La", 0.1579, 0.6265, 0.6713], ["O", 0.0197, 0.1102, 0.8972], ["O", 0.8694, 0.8238, 0.8777], ["O", 0.6279, 0.3127, 0.9579], ["O", 0.3693, 0.2709, 0.8991], ["O", 0.1726, 0.2422, 0.8195], ["La", 0.4255, 0.123, 0.9282], ["B", 0.4021, 0.0816, 0.6456], ["O", 0.2413, 0.4205, 0.8695], ["O", 0.4076, 0.3736, 0.835], ["La", 0.7864, 0.4451, 0.9224], ["O", 0.8198, 0.1247, 0.9635], ["B", 0.4019, 0.8629, 0.7634], ["O", 0.3617, 0.8539, 0.6868], ["B", 0.2866, 0.9171, 0.6815], ["O", 0.6683, 0.5934, 0.9203], ["O", 0.8629, 0.6996, 0.6389], ["O", 0.7605, 0.9859, 0.9225], ["O", 0.3378, 0.5666, 0.9098], ["B", 0.6487, 0.8448, 0.7199], ["O", 0.3913, 0.7347, 0.8455], ["B", 0.1631, 0.1649, 0.9616], ["O", 0.6867, 0.293, 0.6314], ["O", 0.0973, 0.475, 0.8971], ["O", 0.7396, 0.5931, 0.8566], ["O", 0.1614, 0.2893, 0.9622], ["B", 0.3003, 0.3715, 0.8197], ["O", 0.4312, 0.385, 0.6882], ["B", 0.7595, 0.9947, 0.9514], ["O", 0.8462, 0.3351, 0.7316], ["La", 0.4922, 0.4961, 0.8835], ["La", 0.4439, 0.5716, 0.7662], ["O", 0.5352, 0.5495, 0.9624], ["O", 0.7787, 0.1347, 0.6341], ["O", 0.6392, 0.3851, 0.7034], ["B", 0.4292, 0.3055, 0.7513], ["O", 0.9568, 0.9279, 0.7657], ["O", 0.0288, 0.021, 0.6391], ["O", 0.896, 0.7606, 0.7277], ["B", 0.6595, 0.5962, 0.9494], ["O", 0.0631, 0.4127, 0.7049], ["O", 0.2245, 0.371, 0.6379], ["La", 0.7955, 0.9949, 0.8707], ["O", 0.5916, 0.0522, 0.8699], ["O", 0.9759, 0.7583, 0.8425], ["O", 0.4632, 0.0127, 0.6335], ["B", 0.522, 0.3934, 0.7079], ["O", 0.6371, 0.2957, 0.7699], ["B", 0.0319, 0.171, 0.8105], ["O", 0.3453, 0.6824, 0.9626], ["O", 0.2221, 0.3972, 0.7382], ["La", 0.1533, 0.6523, 0.9363], ["O", 0.3314, 0.8516, 0.9055], ["La", 0.4315, 0.9582, 0.8287], ["La", 0.9256, 0.8641, 0.6787], ["B", 0.9424, 0.4182, 0.7127], ["O", 0.2069, 0.9687, 0.8344], ["O", 0.9699, 0.6562, 0.9119], ["O", 0.3887, 0.9366, 0.745], ["O", 0.4947, 0.9895, 0.9573], ["La", 0.9807, 0.2508, 0.9251], ["O", 0.6252, 0.8702, 0.8298], ["B", 0.005, 0.6555, 0.7923], ["O", 0.9836, 0.5089, 0.6377], ["O", 0.3731, 0.3171, 0.7757], ["O", 0.2988, 0.4859, 0.8092], ["O", 0.6301, 0.7944, 0.747], ["B", 0.67, 0.179, 0.8835], ["O", 0.9995, 0.7351, 0.769], ["B", 0.8577, 0.7214, 0.8598], ["La", 0.1977, 0.1518, 0.867], ["La", 0.1677, 0.56, 0.8374], ["O", 0.2864, 0.1627, 0.9631], ["O", 0.3839, 0.1895, 0.7353], ["O", 0.3648, 0.0634, 0.6744], ["La", 0.9609, 0.8453, 0.9252], ["O", 0.1278, 0.6928, 0.8057], ["O", 0.567, 0.4906, 0.6331], ["B", 0.2002, 0.4563, 0.7153], ["O", 0.6661, 0.9765, 0.7152], ["B", 0.5308, 0.7811, 0.8501], ["O", 0.6922, 0.8668, 0.9647], ["O", 0.6505, 0.0884, 0.7772], ["B", 0.7235, 0.2083, 0.6467], ["O", 0.649, 0.772, 0.6956], ["O", 0.9677, 0.4536, 0.9585], ["O", 0.8088, 0.2266, 0.8904], ["B", 0.2262, 0.4867, 0.8928], ["O", 0.9368, 0.0836, 0.8298], ["La", 0.2159, 0.2008, 0.6664], ["O", 0.5766, 0.7601, 0.8756], ["O", 0.4158, 0.7953, 0.7838], ["B", 0.2394, 0.8681, 0.8892], ["B", 0.1177, 0.8414, 0.8452], ["O", 0.3435, 0.6834, 0.6375], ["O", 0.1286, 0.8252, 0.9594], ["B", 0.9513, 0.8131, 0.7538], ["La", 0.7637, 0.9547, 0.7851], ["O", 0.1459, 0.8474, 0.6781], ["La", 0.6452, 0.4417, 0.8157], ["O", 0.304, 0.5606, 0.6997], ["O", 0.5855, 0.1889, 0.8152], ["O", 0.0649, 0.0741, 0.7025], ["La", 0.4679, 0.5852, 0.6608], ["O", 0.6448, 0.5861, 0.7837], ["O", 0.3614, 0.1621, 0.6316], ["O", 0.1877, 0.7903, 0.8638], ["O", 0.035, 0.041, 0.9623], ["O", 0.9335, 0.5272, 0.7], ["La", 0.5915, 0.9331, 0.6661], ["La", 0.7887, 0.5216, 0.7467], ["La", 0.7682, 0.4844, 0.66], ["O", 0.792, 0.6501, 0.9621], ["O", 0.6522, 0.8099, 0.6365], ["O", 0.6924, 0.1895, 0.6746], ["La", 0.5022, 0.7978, 0.9274], ["B", 0.6289, 0.1921, 0.7876], ["O", 0.9924, 0.1771, 0.7835], ["La", 0.1399, 0.1526, 0.7484], ["O", 0.1986, 0.9619, 0.897]]}, "definitions": "The barrier for holes is the channel's valence edge less the insulator's, and that for electrons is the insulator's conduction edge less the channel's. By our own rule, the glass's valence edge passes over one filled level for every 20 anions, which in oxides usually puts it 0.2 to 0.7 eV under the highest, and with nitrogen can put it further. Its conduction edge passes over up to as many empty levels that are spread over fewer than ten atoms.", "run_times": ["r²SCAN and HSE06 on the channel's crystal (4 atoms): 11 s on 16 vCPUs (Intel Xeon).", "melt, quench and vibrations of the glass with PET-MAD, 6 runs (105 atoms): 2,543 to 3,599 s each on 4 vCPUs (AMD EPYC).", "r²SCAN relaxation of the glass in the DFT code, 6 runs (105 atoms): 509 to 1,582 s each on 16 vCPUs (AMD EPYC, Intel Xeon).", "levels of the glass in the DFT code, once with HSE06 and twice with dielectric-dependent PBE0, 6 runs (105 atoms): 310 to 677 s each on 16 vCPUs (AMD EPYC, Intel Xeon).", "melt and quench of the insulator on the channel with PET-MAD, 10 runs (292 atoms): 1,561 to 2,858 s each on 16 vCPUs (AMD EPYC).", "r²SCAN relaxation of the stack in the DFT code, 10 runs (382 atoms): 406 to 1,367 s each on 16 vCPUs (AMD EPYC, Intel Xeon)."]}